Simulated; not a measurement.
{"material": "amorphous Cu₆₄La₂₃Mg₁₃", "nominal_atomic_percent": {"Cu": 64.0, "La": 23.0, "Mg": 13.0}, "how_its_cells_were_made": "The learned potential PET-MAD-S 1.6 cooled 6 melts of about 100 atoms (starting temperature 1700 to 1900 K) at 19 to 21 K/ps, with its pressure corrected to DFT's, to 45% of their starting temperature, and then to 300 K in a few ps. VASP, in r²SCAN at one k-point, without spin, then relaxed each glass's atoms and volume at 0 K. So fast a quench leaves more disorder than a real glass has, and the composition may really crystallise or unmix.", "cell": "Number 3 of 6. One cell's values scatter about the glass's.", "atoms_in_the_cell": {"Cu": 63, "La": 23, "Mg": 13}, "structure": {"method": "A learned potential's quench, relaxed in r²SCAN by VASP.", "cubic_cell_side_angstrom": 12.299, "positions_angstrom": {"Cu": [[1.29, 6.82, 10.55], [7.49, 9.82, 1.88], [0.21, 5.2, 6.12], [9.33, 11.3, 1.03], [8.73, 1.28, 7.57], [2.0, 11.39, 9.01], [2.64, 10.83, 1.14], [0.71, 2.7, 2.86], [11.77, 2.97, 5.05], [3.19, 2.89, 2.69], [8.46, 2.99, 2.83], [10.04, 11.47, 7.83], [4.82, 4.92, 8.25], [4.51, 4.14, 4.65], [11.71, 11.82, 1.01], [11.65, 5.32, 10.24], [1.92, 8.93, 9.44], [4.75, 1.77, 4.12], [12.07, 10.51, 8.97], [7.1, 5.16, 9.89], [3.59, 0.81, 9.71], [7.58, 7.18, 11.14], [0.21, 5.01, 3.71], [6.54, 5.55, 4.09], [8.82, 11.89, 5.73], [1.08, 3.05, 6.99], [5.04, 6.52, 2.23], [9.45, 1.44, 1.19], [1.9, 2.56, 0.63], [10.96, 1.03, 6.41], [6.31, 9.18, 9.94], [5.13, 10.61, 1.57], [0.89, 7.61, 2.89], [7.43, 1.42, 11.88], [4.38, 8.95, 8.29], [7.93, 7.65, 4.98], [11.84, 1.93, 0.78], [3.75, 12.18, 2.98], [6.22, 8.54, 3.46], [2.59, 7.25, 7.85], [12.02, 11.03, 6.53], [10.88, 6.2, 2.32], [1.68, 7.32, 5.45], [8.16, 10.03, 4.16], [9.0, 2.15, 5.27], [8.75, 7.08, 7.18], [6.78, 3.1, 4.54], [9.29, 6.04, 9.4], [6.76, 1.04, 5.97], [6.64, 7.17, 8.53], [1.99, 3.5, 4.74], [4.65, 11.92, 5.33], [11.63, 7.18, 4.73], [8.93, 9.11, 0.02], [10.75, 3.53, 2.44], [0.4, 9.42, 4.87], [6.13, 5.45, 0.04], [8.09, 2.7, 9.61], [1.05, 5.38, 8.43], [4.06, 11.43, 7.67], [0.82, 10.53, 2.71], [1.49, 0.53, 1.97], [11.84, 2.81, 10.82]], "La": [[5.07, 7.03, 5.95], [10.78, 0.44, 3.59], [6.58, 0.24, 9.13], [9.62, 5.1, 4.78], [3.93, 10.41, 10.87], [7.25, 4.22, 7.12], [2.21, 3.4, 9.93], [4.42, 1.11, 0.43], [8.93, 3.96, 12.07], [8.07, 6.75, 1.91], [7.03, 0.29, 3.0], [11.83, 7.62, 7.92], [10.08, 0.35, 10.7], [6.65, 10.06, 6.68], [1.68, 0.47, 5.09], [3.42, 9.33, 3.63], [10.58, 9.11, 2.62], [0.48, 5.05, 0.67], [9.1, 9.13, 9.45], [0.21, 9.57, 11.82], [10.65, 3.58, 8.16], [4.14, 2.1, 7.03], [4.27, 6.66, 10.29]], "Mg": [[5.58, 3.25, 10.44], [5.78, 8.35, 0.45], [7.1, 11.0, 11.93], [2.79, 5.74, 3.43], [9.98, 9.36, 5.9], [5.97, 3.76, 2.18], [0.39, 0.88, 8.39], [3.72, 4.59, 0.63], [2.7, 7.71, 0.81], [10.37, 7.01, 11.76], [1.24, 0.46, 11.39], [2.17, 9.74, 6.89], [2.79, 5.02, 6.58]]}}, "density": {"method": "The volume that VASP's r²SCAN gave after the learned potential's quench.", "known_error": "Against 31 measured amorphous metals it was 3% high on average, and its root-mean-square error in a change was 9%.", "g_per_cm3": 6.71}, "resistivity": {"method": "Calculated by the Kubo–Greenwood formula, in r²SCAN without spin, by our plane-wave PAW DFT code, at 500 eV on a shifted 3×3×3 mesh. The formula's delta function is broadened to a half-width of 0.1 eV at 1/e of its height. The conductivity is averaged over the axes. The structure is VASP's relaxed one, with no thermal motion, so the temperature enters only by the Fermi function. Spin–orbit coupling, localisation beyond the cell, and a real sample's impurities, voids and surfaces are left out.", "known_error": "It narrowly missed our bar on 93 measured amorphous metals with under 40% of Mn, Fe and Co. It was about 10% low on average, and the root-mean-square error of the logarithm was 26% (32% among films), against 53% for one constant. By a split made afterwards, the 71 that are based on transition metals give 21% against 28%, with 83% of clearly different pairs in the right order, where our bar is 85%. All ten that measure over 300 µΩ cm came out at 0.4 to 0.7 of that. Only one of the 93 held nitrogen, and none was a boride or phosphide of an early transition metal.", "at_300_k_microohm_cm": 131.0, "at_other_broadenings_microohm_cm": {"0.05 eV": 131.0, "0.2 eV": 130.0, "0.4 eV": 132.0}, "notes_on_the_results": {"cautions": ["Among the checked alloys that were calculated at 100 to 200 µΩ cm, one constant did as well as this method (22%), so a small difference from another such alloy may not be real."]}}, "density_of_states": {"method": "Our sums over the same levels, in r²SCAN without spin, by our plane-wave PAW DFT code, each broadened by exp(−x²/s²) with s = 0.15 eV, and counting both spins.", "known_error": "It wasn't checked against measurements. A measured Sommerfeld coefficient is larger than the bare one, by the electrons' coupling to vibrations and spins.", "at_the_fermi_level_per_ev_and_atom": 0.55}, "run_times": ["r²SCAN ground state and Kubo–Greenwood sums in our DFT code (99 atoms): 446 s on 16 vCPUs (AMD EPYC)."]}